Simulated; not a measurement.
{"formula": "Ti2Mo13", "space_group": "P-1", "property": "electric field gradients and quadrupole couplings", "method": {"name": "r²SCAN", "program": "dft", "known_error": "In our tests on 74 crystals, 83 quadrupole couplings of various elements lay typically 10% from the measured ones, and within 25% four times in five, though small ones can be far off."}, "notes": ["The gradients are for atoms at rest. Vzz is the tensor's principal value of largest size. A coupling is the size of eQVzz/h, for the isotope's tabulated quadrupole moment Q (Stone, IAEA, INDC(NDS)-0833, 2021). A site's number counts its element's sites in the structure's order."], "caution": "Some of these results are doubtful; see the notes after them.", "structure": {"cell": {"a": 5.231, "b": 7.039, "c": 7.033, "alpha": 66.41, "beta": 82.29, "gamma": 82.22}, "sites": [["Ti", "2i", 0.1312, 0.4666, 0.8027], ["Mo", "1a", 0, 0, 0], ["Mo", "2i", 0.0651, 0.7352, 0.4004], ["Mo", "2i", 0.2047, 0.1967, 0.2011], ["Mo", "2i", 0.2646, 0.931, 0.5997], ["Mo", "2i", 0.3384, 0.6678, 0.0007], ["Mo", "2i", 0.3947, 0.4, 0.4027], ["Mo", "2i", 0.4696, 0.1328, 0.7997]], "relaxed_in": "r²SCAN", "starting_structure": "a guess, made by putting other elements into another crystal's structure, and relaxing or resizing it with learned potentials"}, "values": {"sites": {"Ti": {"Vzz_1e21_V_per_m2": 0.48, "asymmetry": 0.52, "Vzz_axis": "at 64° to its shortest bond (to Mo)", "isotope": "49Ti", "quadrupole_coupling_size_MHz": 2.85, "highest_NQR_line_MHz": 0.594}, "Mo1": {"Vzz_1e21_V_per_m2": -1.73, "asymmetry": 0.69, "isotope": "95Mo", "quadrupole_coupling_size_MHz": 0.921, "highest_NQR_line_MHz": 0.256}, "Mo2": {"Vzz_1e21_V_per_m2": 1.42, "asymmetry": 0.68, "isotope": "95Mo", "quadrupole_coupling_size_MHz": 0.758, "highest_NQR_line_MHz": 0.211}, "Mo3": {"Vzz_1e21_V_per_m2": 1.19, "asymmetry": 0.81, "isotope": "95Mo", "quadrupole_coupling_size_MHz": 0.631, "highest_NQR_line_MHz": 0.172}, "Mo4": {"Vzz_1e21_V_per_m2": -0.68, "asymmetry": 0.96, "isotope": "95Mo", "quadrupole_coupling_size_MHz": 0.363, "highest_NQR_line_MHz": 0.096}, "Mo5": {"Vzz_1e21_V_per_m2": -1.43, "asymmetry": 0.27, "isotope": "95Mo", "quadrupole_coupling_size_MHz": 0.759, "highest_NQR_line_MHz": 0.224}, "Mo6": {"Vzz_1e21_V_per_m2": 1.52, "asymmetry": 0.71, "isotope": "95Mo", "quadrupole_coupling_size_MHz": 0.806, "highest_NQR_line_MHz": 0.224}, "Mo7": {"Vzz_1e21_V_per_m2": 0.96, "asymmetry": 0.08, "isotope": "95Mo", "quadrupole_coupling_size_MHz": 0.512, "highest_NQR_line_MHz": 0.153}}}, "ground_state": {"method": "r²SCAN", "program": "dft", "energy_above_hull_meV_per_atom": 0, "magnetic_order": "none"}, "notes_on_the_results": {"notes": ["At Ti, a coarser mesh of k-points changes the gradient by 15%.", "At Mo1, Mo2, Mo3, Mo4, Mo5, Mo6 and Mo7, a coarser mesh of k-points may change the gradient by up to a quarter, or by 0.04 × 10²¹ V/m² where it is small.", "Where the asymmetry is near 1, Vzz's sign and axis say little."]}, "run_times": {"this_property": ["r²SCAN single point with electric field gradients, 2 runs (15 atoms): 26 s (420 k-points) and 48 s (819 k-points) on 16 vCPUs (AMD EPYC)."]}}